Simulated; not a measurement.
{"material": "Al(111) on Si₃N₄(0001) (β-silicon nitride structure)", "family": "metal films on ceramics with which they would react", "design": {"metal": "Al(111)", "substrate": "Si3N4(0001)"}, "interface": "Al(111) on Si₃N₄(0001) (β-silicon nitride structure)", "metal_structure": "fcc", "model": "A clean film on a clean face, at 0 K. It is strained to a common cell with at least six of its atoms to a layer, and never to a smaller one or a multiple of that, even where the two lattices match, so it usually meets the face at many different sites. The work of adhesion is the work to part them, or twice the metal's surface energy if that is less. The contact angle follows from it by the Young–Dupré equation.", "method": "r²SCAN+rVV10 with PAW at 450 eV, in the DFT code. The learned potential PET-MAD searched for the face's reconstruction and the film's placing, and DFT relaxed the lowest that it found, with the ceramic's lower half held and the film's outer layers rigid. There is no dipole correction. Each material's crystal and surface energy, and an insulator's band edges, were calculated once beforehand, and aren't among this design's timed runs.", "check_against_measurements": {"summary": "This method failed its check. On 45 pairs that would react, changes in the work of adhesion were 1.3 J/m² from those of liquid drops, mostly read at second hand, where 0.45 was allowed and predicting none gives 0.94. Under half of the large changes had the right sign. The drops' works were divided by 0.78, for temperature. A real drop lies on the products of its reaction, while this film lies on the unreacted crystal. The angle was not scored, and the height and any barrier are unchecked.", "properties": {}}, "work_of_adhesion_J_per_m2": 1.55, "work_to_part_J_per_m2": 1.55, "work_to_part_before_sides_relax_J_per_m2": 2.92, "work_to_part_by_PET_MAD_J_per_m2": 1.23, "given_back_as_sides_relax_J_per_m2": {"film": 0.3, "ceramic": 1.08}, "contact_angle_degrees": 60, "metal_surface_energy_J_per_m2": 1.03, "ceramic_surface_energy_mean_of_both_faces_J_per_m2": 3.14, "first_layer_above_highest_ceramic_atom_angstrom": 1.76, "first_layer_to_nearest_ceramic_atom": {"Al–Si": {"least_angstrom": 2.44, "mean_angstrom": 2.86, "film_atoms": 7, "film_atoms_near_the_least": 5, "near_means_within_angstrom": 0.35}, "Al–N": {"least_angstrom": 1.89, "mean_angstrom": 2.52, "film_atoms": 7, "film_atoms_near_the_least": 4, "near_means_within_angstrom": 0.35}}, "in_the_top_angstrom_of_a_cell_of_the_bare_face": "4 N and 3 Si", "area_angstrom2": 50.0, "film_principal_strains": [0.0176, 0.0176], "angle_as_laid_between_film_shortest_in_plane_bond_and_face_shortest_repeat_degrees": 19.1, "k_mesh": [4, 4, 1], "electron_barrier_with_HSE06_edges_eV": 3.36, "ceramic_HSE06_gap_on_its_mesh_eV": 5.77, "barrier_range_over_the_middle_atoms_eV": 0.82, "barrier_definition": "The bulk's HSE06 conduction edge, lined up on the electrostatic potential at the slab's middle atoms, less the slab's r²SCAN+rVV10 Fermi level. The range is the span of those atoms' line-ups. That span is between single sites of a thin, relaxed slab, and isn't the mean's error. In 173 test designs the innermost atoms alone moved the mean by at most about 0.25 eV.", "bulk_HSE06_and_r2SCAN_edges_seconds_on_16_CPUs": 40, "structure_relaxed_by_PET_MAD": {"cell_angstrom": [[7.595, 0.0, 0.0], [-3.798, 6.578, 0.0], [0.0, 0.0, 27.973]], "elements": ["Si", "Si", "Si", "N", "N", "N", "N", "Si", "Si", "Si", "N", "N", "N", "N", "Si", "Si", "Si", "N", "N", "N", "N", "Si", "Si", "Si", "N", "N", "N", "N", "Si", "Si", "Si", "N", "N", "N", "N", "Si", "Si", "Si", "N", "N", "N", "N", "Al", "Al", "Al", "Al", "Al", "Al", "Al", "Al", "Al", "Al", "Al", "Al", "Al", "Al", "Al", "Al", "Al", "Al", "Al", "Al", "Al", "Al", "Al", "Al", "Al", "Al", "Al", "Al"], "positions_angstrom": [[-2.221, 4.94, 6.086], [-0.219, 2.885, 6.134], [3.218, 6.413, 6.392], [1.299, 0.071, 6.286], [6.45, 1.471, 6.015], [3.501, 4.756, 5.941], [-0.791, 4.268, 5.5], [5.332, 1.457, 7.413], [3.554, 3.791, 7.425], [2.172, 1.129, 7.339], [1.731, 6.329, 7.454], [-2.39, 4.229, 7.655], [1.021, 2.484, 7.339], [3.681, 2.038, 7.194], [-1.591, 5.059, 8.875], [0.212, 2.671, 8.875], [1.379, 5.426, 8.875], [2.391, 0.204, 8.875], [6.223, 1.969, 8.875], [2.779, 4.405, 8.875], [0.0, 4.385, 8.875], [5.359, 1.476, 10.241], [3.633, 3.901, 10.323], [2.418, 1.188, 10.34], [1.448, 6.325, 10.384], [-2.401, 4.678, 10.401], [1.04, 2.224, 10.325], [3.804, 2.18, 10.246], [-1.545, 5.17, 11.823], [0.163, 2.752, 11.725], [1.532, 5.419, 11.894], [2.348, 0.324, 11.834], [6.18, 2.176, 11.503], [2.81, 4.206, 11.837], [0.047, 4.461, 11.996], [5.908, 1.545, 13.036], [3.729, 3.942, 13.329], [1.456, 0.492, 13.356], [1.877, 6.458, 13.214], [-2.574, 5.217, 13.3], [0.245, 1.829, 13.277], [4.696, 2.531, 13.712], [6.181, 7.449, 15.665], [2.442, 6.292, 15.064], [7.8, 5.141, 15.806], [3.895, 8.998, 15.255], [8.628, 8.684, 15.568], [1.408, 11.531, 15.358], [6.325, 10.256, 15.576], [7.561, 7.118, 17.93], [4.784, 6.182, 17.825], [9.684, 5.243, 17.856], [5.287, 8.957, 17.88], [2.633, 8.01, 17.779], [3.106, 10.784, 18.022], [8.018, 9.99, 17.818], [9.129, 6.777, 20.169], [6.417, 5.838, 20.169], [3.704, 4.898, 20.169], [6.959, 8.656, 20.169], [4.247, 7.717, 20.169], [4.789, 10.536, 20.169], [2.077, 9.596, 20.169], [5.874, 7.404, 22.472], [3.162, 6.464, 22.472], [8.044, 5.524, 22.472], [3.704, 9.283, 22.472], [8.587, 8.343, 22.472], [1.534, 11.162, 22.472], [6.417, 10.222, 22.472]]}, "structure_relaxed_by_DFT": {"cell_angstrom": [[7.595, 0.0, 0.0], [-3.798, 6.578, 0.0], [0.0, 0.0, 27.973]], "elements": ["Si", "Si", "Si", "N", "N", "N", "N", "Si", "Si", "Si", "N", "N", "N", "N", "Si", "Si", "Si", "N", "N", "N", "N", "Si", "Si", "Si", "N", "N", "N", "N", "Si", "Si", "Si", "N", "N", "N", "N", "Si", "Si", "Si", "N", "N", "N", "N", "Al", "Al", "Al", "Al", "Al", "Al", "Al", "Al", "Al", "Al", "Al", "Al", "Al", "Al", "Al", "Al", "Al", "Al", "Al", "Al", "Al", "Al", "Al", "Al", "Al", "Al", "Al", "Al"], "positions_angstrom": [[-2.221, 4.94, 6.086], [-0.219, 2.885, 6.134], [3.218, 6.413, 6.392], [1.299, 0.071, 6.286], [6.45, 1.471, 6.015], [3.501, 4.756, 5.941], [-0.791, 4.268, 5.5], [5.332, 1.457, 7.413], [3.554, 3.791, 7.425], [2.172, 1.129, 7.339], [1.731, 6.329, 7.454], [-2.39, 4.229, 7.655], [1.021, 2.484, 7.339], [3.681, 2.038, 7.194], [-1.591, 5.059, 8.875], [0.212, 2.671, 8.875], [1.379, 5.426, 8.875], [2.391, 0.204, 8.875], [6.223, 1.969, 8.875], [2.779, 4.405, 8.875], [0.0, 4.385, 8.875], [5.364, 1.482, 10.255], [3.632, 3.898, 10.319], [2.416, 1.187, 10.346], [1.442, 6.33, 10.378], [-2.399, 4.662, 10.39], [1.044, 2.229, 10.316], [3.805, 2.175, 10.233], [-1.551, 5.152, 11.82], [0.177, 2.76, 11.729], [1.54, 5.426, 11.903], [2.334, 0.307, 11.817], [6.196, 2.172, 11.509], [2.802, 4.204, 11.813], [0.054, 4.471, 11.993], [5.953, 1.541, 13.057], [3.708, 3.919, 13.322], [1.477, 0.478, 13.363], [1.948, 6.444, 13.222], [-2.584, 5.188, 13.283], [0.274, 1.845, 13.264], [4.679, 2.494, 13.682], [6.111, 7.452, 15.622], [2.576, 6.336, 15.092], [7.836, 5.255, 15.721], [3.86, 9.042, 15.237], [8.571, 8.617, 15.518], [1.418, 11.462, 15.361], [6.306, 10.268, 15.53], [7.538, 7.146, 17.861], [4.743, 6.19, 17.772], [9.669, 5.258, 17.803], [5.254, 8.98, 17.808], [2.606, 8.033, 17.757], [3.077, 10.812, 17.92], [8.016, 9.985, 17.765], [9.097, 6.8, 20.12], [6.385, 5.861, 20.12], [3.672, 4.921, 20.12], [6.927, 8.68, 20.12], [4.215, 7.74, 20.12], [4.757, 10.559, 20.12], [2.045, 9.619, 20.12], [5.842, 7.427, 22.423], [3.13, 6.487, 22.423], [8.012, 5.548, 22.423], [3.672, 9.306, 22.423], [8.555, 8.366, 22.423], [1.502, 11.186, 22.423], [6.385, 10.246, 22.423]]}, "notes_on_the_results": {"warnings": ["Relaxed from where they part, the two sides would give 1.65 J/m². The work to part is less, since a side lies lower when it's relaxed as it was first made.", "By PET-MAD's energies of known phases, these two would react, by 0.36 eV an atom. This is their contact before any new phase has grown."]}, "run_times": ["search of a film's placings with PET-MAD (70 atoms): 107 s on 16 vCPUs (AMD EPYC).", "r²SCAN+rVV10 relaxation of a slab, 5 runs (28 to 70 atoms): 40 to 516 s each on 16 vCPUs (Intel Xeon).", "r²SCAN+rVV10 levels of a slab (70 atoms): 36 s on 16 vCPUs (Intel Xeon)."]}